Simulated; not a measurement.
{"formula": "ScIrGa2", "space_group": "P2_1/m", "property": "orbital make-up of the electronic states", "method": {"name": "r²SCAN, with Löwdin's projections of the states", "program": "our DFT code", "known_error": "In our tests on 61 crystals, our DFT code and VASP agreed within 0.05 eV on a centre and 1 point on a share nine times in ten, but another choice of orbitals often changes a share by 10 to 60% of itself, and typically moves a centre by 0.1 eV, or by 0.3 for an early metal's d and 0.7 for a metal's p."}, "notes": ["Our DFT code projects the states on free atoms' orbitals, made orthogonal by Löwdin's method, and our own script averages over energy, so counts and shares are approximate.", "A shell's centre is the mean energy of the middle 80% of its filled states, over all its element's atoms, and its marks are the means around their 10% and 90% points. Its count includes its share of the bonds, so a formally empty shell has one too.", "Energies are from the Fermi level, and states are counted down to −12 eV, or −17 for Sc 3d, Ga 4s and Ga 4p. A shell may have gaps between its marks, so its centre is a mean and needn't be a level. Weight in a distant band can pull a mark far out, and the centre too.", "Densities of states are of both spins, and are converged to about 5%, except beside narrow peaks and in dips. Those at the Fermi level are averaged over about 0.1 eV, so beside a steep edge they take in its tail.", "The rest of the states lies in shells that aren't named, such as most elements' outer s, or in no orbital, as between the atoms. Most metals' empty p shells aren't projected on, so their neighbours' counts and shares take in part of that weight.", "The d shell of Sc is wide enough to take in part of the neighbours' states, so its weight in the filled states and at the Fermi level can be too high.", "These states are calculated without spin–orbit coupling, which would split Ir 5d."], "values": {"filled_shells": {"Sc 3d": {"electrons_per_atom": 1.7, "centre_eV": -2.22, "lower_mark_eV": -6.1, "upper_mark_eV": -0.2}, "Ir 5d": {"electrons_per_atom": 8.1, "centre_eV": -2.83, "lower_mark_eV": -4.8, "upper_mark_eV": -1.1}, "Ga 4s": {"electrons_per_atom": 1.1, "centre_eV": -7.04, "lower_mark_eV": -9.6, "upper_mark_eV": -2.5}, "Ga 4p": {"electrons_per_atom": 2.3, "centre_eV": -3.47, "lower_mark_eV": -7.7, "upper_mark_eV": -0.6}}, "states_at_the_fermi_level_per_eV_per_atom": 0.55, "mean_states_per_eV_per_atom_in_ranges_from_the_fermi_level": {"−1.5 to 0 eV": 0.57, "−0.3 to 0 eV": 0.57, "0 to 0.3 eV": 0.54, "0 to 1.5 eV": 0.33}, "shares_at_the_fermi_level_percent": {"Sc 3d": 36, "Ga 4p": 33, "Ir 5d": 22, "Ga 4s": 3, "the rest": 6}, "states_at_the_fermi_level_per_eV_per_atom_of_its_element": {"Sc 3d": 0.78, "Ir 5d": 0.49, "Ga 4s": 0.035, "Ga 4p": 0.36}}, "structure": {"cell": {"a": 4.199, "b": 6.608, "c": 5.245, "beta": 113.28}, "sites": [["Sc", "2e", 0.0827, 0.25, 0.1653], ["Ir", "2e", 0.7987, 0.25, 0.5933], ["Ga", "4f", 0.3681, 0.0506, 0.7341]], "relaxed_in": "r²SCAN", "starting_structure": "a calculated one from the Open Quantum Materials Database"}, "ground_state": {"method": "r²SCAN", "program": "our DFT code", "energy_above_hull_meV_per_atom": 26, "magnetic_order": "none"}, "notes_on_the_results": {"notes": ["Within 1.5 eV of the Fermi level the density of states, per eV and atom and averaged over about 0.1 eV, is highest (0.69) at −0.85 eV. Within 1.5 eV of the Fermi level it is lowest (0.18) at +1.10 eV.", "The remaining notes are on the crystal's structure and ground state.", "The crystal's structure is within 0.1 Å of space group Cmcm."]}, "run_times": {"this_property": ["Our DFT code, r²SCAN single point with density of states (8 atoms, 432 k-points, 2,380-point k-mesh for the density of states): 47 s on 16 vCPUs (AMD EPYC)."]}}